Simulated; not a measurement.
{"material": "amorphous Hf₀.₈Ti₀.₂O₁.₇₁N₀.₁₉ on GaN", "family": "amorphous insulators on GaN and silicon carbide", "design": {"channel": "GaN", "host": "Hf", "guest": "Ti", "share": 0.2, "nitrogen": 0.1}, "what": "one cell of amorphous Hf₀.₈Ti₀.₂O₁.₇₁N₀.₁₉", "formula": "Hf28Ti7N6O61", "method": "Quenched from the melt with the learned potential PET-MAD, which also gave the vibrations, and relaxed with its cell in r²SCAN (our DFT code). The gap with vibrations is from one snapshot, so its difference from the gap at rest is noisy. A gap is at Γ. It passes over one filled level for every 20 anions, and up to as many empty ones that are spread over fewer than ten atoms. The optical permittivity is from r²SCAN in VASP.", "check_against_measurements": {"summary": "Barriers for holes were compared with 18 photoemission values from three groups, mostly of simple oxides on GaN. A change of insulator within one group's values was 0.63 eV off, against 1.03 eV for predicting no change, but among the metal oxides alone it was hardly better than predicting no change. Barriers for electrons failed the same check (1.6 eV off, no better than no change), and oxynitrides, the interface's own dipole and the other properties are unchecked.", "properties": {"barrier for holes": {"bar": "missed, with an error in a change of 0.63 eV, where 0.5 was allowed and predicting no change gives 1.03", "least_change_taken_as_resolved": "0.65 eV"}}, "failed": {"barrier for electrons": "an error in a change of 1.63 eV, against a bar of 0.50 and 1.60 for predicting no change"}}, "known_limit": "Against 12 measured cases on GaN and SiC, ten of this method's conduction edges were within about 0.8 eV, as often high as low. MgO's was about 3 eV too low, and that of an oxide of Al and Ti 1.5 eV too high. So a change in the barrier for electrons between insulators was no better than predicting none.", "caveats": ["By our own rule, a cell is partly crystallised if its cations' strongest Bragg peak is over half a perfect crystal's. Glassy ones have 0.15 to 0.4 of it, and some lie between.", "The hybrid's gaps of these glasses can miss those of real films by about 2 eV either way. Silica's is 9.9 eV against a measured 8.9 (Afanas'ev and Stesmans, 2000), and MgO's barriers on GaN are 2.3 eV for holes and 0.1 for electrons, against a measured 1.2 and 2.8 (Supardan and colleagues, 2019)."], "quench_ps": 13.8, "partly_crystallised": false, "density_g_cm3": 8.01, "optical_permittivity_zz": 4.599, "gap_ev": {"r2scan": 3.46, "hse06": 4.447, "dielectric_dependent_pbe0": 5.048, "dielectric_dependent_pbe0_with_vibrations": 4.56}, "cations": {"Hf": {"anions_around": 6.393, "median_bond_angstrom": 2.127}, "Ti": {"anions_around": 5.429, "median_bond_angstrom": 1.926}}, "largest_force_left_ev_angstrom": 0.021, "structure_from_learned_potential": {"lattice_angstrom": [[11.054, 0.0, 0.0], [0.0, 11.054, 0.0], [0.0, 0.0, 11.054]], "sites_fractional": [["O", 0.5961, 0.1497, 0.3667], ["Hf", 0.1848, 0.231, 0.3433], ["Hf", 0.3421, 0.749, 0.6683], ["O", 0.1618, 0.319, 0.19], ["Hf", 0.6279, 0.9665, 0.9509], ["O", 0.4453, 0.307, 0.8142], ["O", 0.1509, 0.2686, 0.9008], ["Hf", 0.4652, 0.258, 0.4491], ["O", 0.4474, 0.9117, 0.9649], ["O", 0.4738, 0.4158, 0.5638], ["Hf", 0.0277, 0.5215, 0.3957], ["O", 0.7177, 0.9807, 0.6583], ["O", 0.3082, 0.1583, 0.034], ["O", 0.5427, 0.5505, 0.7753], ["Ti", 0.2869, 0.9851, 0.2724], ["Hf", 0.0869, 0.2004, 0.0644], ["O", 0.5797, 0.0893, 0.8256], ["N", 0.0934, 0.0408, 0.9409], ["Hf", 0.316, 0.4728, 0.1984], ["O", 0.33, 0.5722, 0.619], ["O", 0.5487, 0.6634, 0.0271], ["Hf", 0.5865, 0.8733, 0.5637], ["O", 0.6678, 0.5859, 0.4918], ["O", 0.4446, 0.939, 0.2335], ["N", 0.2854, 0.0714, 0.772], ["O", 0.4628, 0.0067, 0.5978], ["O", 0.8287, 0.5835, 0.9587], ["O", 0.8915, 0.3946, 0.3942], ["O", 0.9893, 0.3033, 0.7294], ["O", 0.3436, 0.3442, 0.3421], ["Hf", 0.8908, 0.4103, 0.8501], ["Ti", 0.5429, 0.6947, 0.8554], ["Ti", 0.1235, 0.8069, 0.4728], ["N", 0.9324, 0.0878, 0.1127], ["O", 0.1274, 0.3709, 0.4542], ["O", 0.2215, 0.4647, 0.0282], ["O", 0.0056, 0.1665, 0.3798], ["Ti", 0.4666, 0.1557, 0.7195], ["O", 0.7893, 0.4794, 0.7228], ["Hf", 0.9514, 0.6985, 0.8832], ["O", 0.9853, 0.486, 0.5847], ["O", 0.3046, 0.6634, 0.1056], ["O", 0.967, 0.8758, 0.8272], ["O", 0.4227, 0.3846, 0.0903], ["O", 0.2262, 0.8387, 0.3338], ["Hf", 0.2798, 0.0095, 0.9468], ["Hf", 0.7931, 0.2004, 0.0435], ["O", 0.2579, 0.8877, 0.1032], ["O", 0.7685, 0.6989, 0.2371], ["Hf", 0.8175, 0.8086, 0.3695], ["Hf", 0.3228, 0.3261, 0.9529], ["O", 0.0035, 0.8504, 0.267], ["Hf", 0.6279, 0.0052, 0.2594], ["Ti", 0.9377, 0.9656, 0.9739], ["N", 0.2257, 0.8704, 0.5819], ["Hf", 0.7383, 0.291, 0.3678], ["O", 0.4593, 0.7389, 0.5184], ["O", 0.7997, 0.0383, 0.9153], ["Hf", 0.0937, 0.147, 0.7753], ["Ti", 0.428, 0.4501, 0.7161], ["O", 0.9768, 0.8874, 0.507], ["N", 0.8088, 0.9945, 0.3104], ["O", 0.6256, 0.861, 0.1173], ["O", 0.5901, 0.2118, 0.625], ["Hf", 0.2786, 0.0513, 0.578], ["Hf", 0.4996, 0.5649, 0.4548], ["O", 0.8817, 0.8147, 0.0314], ["O", 0.2731, 0.463, 0.8019], ["Hf", 0.7315, 0.7074, 0.0674], ["O", 0.7575, 0.2836, 0.1941], ["Hf", 0.2264, 0.6116, 0.9311], ["Hf", 0.8179, 0.594, 0.587], ["O", 0.6428, 0.0894, 0.0889], ["Hf", 0.7468, 0.1559, 0.7116], ["Hf", 0.981, 0.2816, 0.5405], ["Hf", 0.8836, 0.8952, 0.6627], ["O", 0.7644, 0.2688, 0.8636], ["O", 0.1728, 0.694, 0.7565], ["O", 0.9047, 0.7059, 0.7054], ["O", 0.9111, 0.6539, 0.428], ["Hf", 0.1395, 0.7545, 0.18], ["O", 0.43, 0.5817, 0.2925], ["O", 0.3711, 0.7036, 0.8634], ["Hf", 0.143, 0.54, 0.6723], ["O", 0.1235, 0.1563, 0.5887], ["N", 0.3164, 0.0992, 0.3924], ["O", 0.1363, 0.6435, 0.509], ["O", 0.926, 0.0771, 0.7081], ["Hf", 0.4368, 0.799, 0.1084], ["O", 0.3602, 0.2242, 0.5978], ["O", 0.6826, 0.7956, 0.89], ["O", 0.8058, 0.2293, 0.5451], ["O", 0.0407, 0.5333, 0.8399], ["O", 0.5922, 0.3845, 0.3842], ["O", 0.1287, 0.5894, 0.2568], ["O", 0.9431, 0.3086, 0.0092], ["Ti", 0.9637, 0.0304, 0.274], ["O", 0.629, 0.8679, 0.3851], ["O", 0.7614, 0.7878, 0.555], ["O", 0.1533, 0.0802, 0.2168], ["O", 0.0936, 0.715, 0.0041], ["O", 0.5144, 0.8034, 0.726]]}, "structure_after_r2scan": {"lattice_angstrom": [[11.231, -0.047, -0.024], [-0.047, 10.646, 0.056], [-0.024, 0.056, 11.085]], "sites_fractional": [["O", 0.606, 0.1533, 0.3717], ["Hf", 0.1901, 0.2407, 0.3582], ["Hf", 0.3425, 0.7176, 0.665], ["O", 0.1543, 0.3357, 0.2089], ["Hf", 0.6301, 0.9612, 0.9606], ["O", 0.4571, 0.306, 0.8244], ["O", 0.159, 0.2631, 0.9059], ["Hf", 0.4707, 0.2653, 0.4548], ["O", 0.4525, 0.9045, 0.9757], ["O", 0.4922, 0.4396, 0.5458], ["Hf", 0.0264, 0.5235, 0.3921], ["O", 0.7175, 0.9895, 0.6573], ["O", 0.3167, 0.1577, 0.0415], ["O", 0.5077, 0.5574, 0.7618], ["Ti", 0.2889, 0.9908, 0.2831], ["Hf", 0.0932, 0.2136, 0.0728], ["O", 0.5884, 0.0878, 0.8276], ["N", 0.1001, 0.0359, 0.9551], ["Hf", 0.3049, 0.4822, 0.1933], ["O", 0.3068, 0.5369, 0.6092], ["O", 0.5385, 0.6497, 0.0234], ["Hf", 0.5835, 0.8749, 0.5732], ["O", 0.6924, 0.6002, 0.4548], ["O", 0.447, 0.9412, 0.2457], ["N", 0.2998, 0.0762, 0.7806], ["O", 0.4707, 0.0234, 0.5954], ["O", 0.8246, 0.5657, 0.9466], ["O", 0.899, 0.3915, 0.3783], ["O", 0.0209, 0.3218, 0.725], ["O", 0.3434, 0.3634, 0.3505], ["Hf", 0.8906, 0.413, 0.8497], ["Ti", 0.5229, 0.6956, 0.8566], ["Ti", 0.1273, 0.8051, 0.491], ["N", 0.9391, 0.1058, 0.1256], ["O", 0.123, 0.3724, 0.476], ["O", 0.2126, 0.4547, 0.0296], ["O", 0.0126, 0.1551, 0.3907], ["Ti", 0.4682, 0.155, 0.7354], ["O", 0.7806, 0.4689, 0.715], ["Hf", 0.9477, 0.7037, 0.8827], ["O", 0.9679, 0.489, 0.5766], ["O", 0.2955, 0.6608, 0.0916], ["O", 0.9606, 0.8891, 0.8316], ["O", 0.4182, 0.3957, 0.0943], ["O", 0.1907, 0.8526, 0.3368], ["Hf", 0.2887, 0.0032, 0.9575], ["Hf", 0.7972, 0.1986, 0.042], ["O", 0.2724, 0.8897, 0.1197], ["O", 0.7511, 0.6583, 0.2264], ["Hf", 0.7761, 0.7708, 0.3651], ["Hf", 0.331, 0.327, 0.9535], ["O", 0.013, 0.8857, 0.1747], ["Hf", 0.6273, 0.0032, 0.2625], ["Ti", 0.953, 0.9569, 0.0098], ["N", 0.2491, 0.8629, 0.5845], ["Hf", 0.7377, 0.3044, 0.3572], ["O", 0.4698, 0.7152, 0.5262], ["O", 0.8066, 0.0257, 0.9474], ["Hf", 0.0981, 0.1457, 0.7825], ["Ti", 0.4147, 0.427, 0.6926], ["O", 0.9971, 0.8986, 0.5298], ["N", 0.8102, 0.9612, 0.3058], ["O", 0.6269, 0.8476, 0.126], ["O", 0.5847, 0.2286, 0.6278], ["Hf", 0.2881, 0.0493, 0.5883], ["Hf", 0.5239, 0.5722, 0.4196], ["O", 0.8667, 0.7929, 0.0235], ["O", 0.2741, 0.45, 0.8056], ["Hf", 0.7221, 0.6837, 0.0559], ["O", 0.7569, 0.2921, 0.1867], ["Hf", 0.2144, 0.6043, 0.9197], ["Hf", 0.8186, 0.5932, 0.5908], ["O", 0.6417, 0.0911, 0.0966], ["Hf", 0.7375, 0.171, 0.7024], ["Hf", 0.9773, 0.2625, 0.5439], ["Hf", 0.8825, 0.9036, 0.6649], ["O", 0.7714, 0.2634, 0.8622], ["O", 0.1704, 0.6751, 0.7421], ["O", 0.9014, 0.7082, 0.7068], ["O", 0.9198, 0.6712, 0.4193], ["Hf", 0.1453, 0.7594, 0.1676], ["O", 0.4346, 0.6267, 0.2668], ["O", 0.3543, 0.7091, 0.859], ["Hf", 0.1321, 0.5077, 0.668], ["O", 0.1334, 0.1457, 0.599], ["N", 0.3244, 0.1094, 0.4047], ["O", 0.1332, 0.635, 0.5107], ["O", 0.9234, 0.1036, 0.6955], ["Hf", 0.4429, 0.7804, 0.1317], ["O", 0.3648, 0.2561, 0.6116], ["O", 0.6701, 0.7874, 0.8893], ["O", 0.7989, 0.2415, 0.5371], ["O", 0.0387, 0.5325, 0.8447], ["O", 0.588, 0.3943, 0.3599], ["O", 0.1319, 0.594, 0.2569], ["O", 0.948, 0.3125, 0.0026], ["Ti", 0.96, 0.0237, 0.2744], ["O", 0.6115, 0.8572, 0.3904], ["O", 0.7564, 0.7901, 0.5627], ["O", 0.168, 0.095, 0.2249], ["O", 0.0939, 0.7264, 0.9925], ["O", 0.5025, 0.8107, 0.7257]]}, "run_times": ["r²SCAN and HSE06 on the channel's crystal in our DFT code (4 atoms): 11 s on 16 vCPUs (Intel Xeon).", "melt, quench and vibrations of the glass with PET-MAD, 6 runs (102 atoms): 1,681 to 1,885 s each on 4 vCPUs (AMD EPYC).", "r²SCAN relaxation of the glass in our DFT code, 6 runs (102 atoms): 253 to 744 s each on 16 vCPUs (AMD EPYC, Intel Xeon).", "levels of the glass in our DFT code, once with HSE06 and twice with dielectric-dependent PBE0, 6 runs (102 atoms): 489 to 1,122 s each on 16 vCPUs (AMD EPYC, Intel Xeon).", "melt and quench of the insulator on the channel with PET-MAD, 10 runs (281 atoms): 656 to 2,277 s each on 16 vCPUs (AMD EPYC, Intel Xeon).", "r²SCAN relaxation of the stack in our DFT code, 10 runs (371 atoms): 408 to 993 s each on 16 vCPUs (AMD EPYC, Intel Xeon)."]}